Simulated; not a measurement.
{"formula": "Cs2AgGdCl6", "space_group": "Fm-3m", "property": "effective masses", "method": {"name": "r²SCAN+rVV10 without spin–orbit coupling or phonons, as the bare bands' conductivity masses, averaged over each edge's carriers at 300 K", "program": "The DFT code and BoltzTraP2 26.3.1"}, "notes": ["The distance to the next band is the least at one k-point, among the states within 0.1 eV of the edge.", "A density-of-states mass is that of one band with both spins which would hold as many carriers.", "Spin–orbit coupling on its heavy atoms can change the masses markedly.", "Spin–orbit coupling splits a degenerate valence top, and in our tests on nine cubic crystals made the holes' density-of-states mass 1.8 times lighter.", "The moments are held in their order, which a real crystal may have lost at 300 K. Another order, even of nearly the same energy, can halve or double a heavy mass.", "Values are capped at 50 mₑ. A heavier mass is only rough, and the interpolation's noise can make it far too light.", "The remaining notes are on the crystal's structure and ground state.", "The gap of a halide in r²SCAN+rVV10 is typically 25 to 35% too narrow, by our tests.", "r²SCAN+rVV10 can choose the wrong magnetic order, or give one to a crystal that really has none."], "caution": "Some of these results are doubtful; see the notes after them.", "structure": {"cell": {"a": 10.677}, "sites": [["Cs", "8c", 0.25, 0.25, 0.25], ["Ag", "4a", 0, 0, 0], ["Gd", "4b", 0.5, 0.5, 0.5], ["Cl", "24e", 0.2522, 0, 0]], "relaxed_in": "r²SCAN+rVV10", "starting_structure": "a calculated one from the Materials Project"}, "values": {"electron_mass_mₑ": "over 50", "electron_density_of_states_mass_mₑ": 27, "effective_density_of_conduction_states_at_300_K_per_cm3": 3.5e+21, "conduction_bottom_at": "Γ", "distance_to_the_next_conduction_band_of_its_spin_eV": 0.06, "distance_to_the_conduction_bottom_of_the_other_spin_eV": 1.05, "hole_mass_mₑ": 1.1, "hole_density_of_states_mass_mₑ": 5.9, "effective_density_of_valence_states_at_300_K_per_cm3": 3.6e+20, "valence_top_at": "L", "distance_to_the_next_valence_band_of_its_spin_eV": 0.0, "distance_to_the_valence_top_of_the_other_spin_eV": 0.05}, "ground_state": {"method": "r²SCAN+rVV10", "program": "dft", "energy_above_hull_meV_per_atom": 0, "magnetic_order": "ferromagnetic", "kind_of_order_is_decided_in_this_method": false}, "notes_on_the_results": {"notes": ["Electrons, whose edge lies at Γ: 840 mₑ in all directions. Their density-of-states mass, that of one band with both spins which would hold as many carriers as all their valleys do, is 27.0 mₑ. At the edge's own wavevector, the next band of its spin lies 0.08 eV higher. Among the states within 0.1 eV of the edge, that vertical distance falls to about 0.06 eV. The other spin's edge lies about 1.05 eV higher.", "Two bands of one spin meet at the valence top, to within 5 meV.", "HSE06 puts the conduction bottom in the other spin, so the electrons' masses may differ from these.", "The conduction bottom is probably gadolinium's empty 4f level, as it chiefly was in 161 of the 162 similar crystals with such heavy electrons whose edges we analysed. The electrons' masses then depend strongly on where that level falls, and in one repeat a second code's was nearly three times as heavy.", "The remaining notes are on the crystal's structure and ground state.", "The magnetic order is undecided, since the lowest states are too close to rank with confidence. The spins lie 7.5 Å or more apart and hardly couple, so they would be paramagnetic at all but the lowest temperatures."], "on_the_method": {"known_error": "We have no test on magnets or on bands as narrow as its electrons', whose masses depend strongly on the functional, and whose real carriers often hop as small polarons."}}, "run_times": {"this_property": ["r²SCAN+rVV10 single point with band energies, 6 runs (10 atoms, 128 k-points, spin-polarised): from 9 s (bands at 16 k-points) to 33 s (bands at 320 k-points) on 16 vCPUs, summing to 2.2 min.", "r²SCAN+rVV10 single point with band energies (10 atoms, 128 k-points, bands at 1 k-point, spin-polarised): 10 s on 4 vCPUs (Intel Xeon).", "BoltzTraP2, band interpolation and Boltzmann transport (10 atoms, 11 bands, 397 irreducible k-points): 10 s on 4 vCPUs (AMD EPYC).", "Together these used 37 vCPU-minutes."]}}